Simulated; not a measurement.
{"molecule": "Cu(acac)(PH3)", "what": "The cross section and rate for the ionisation of (acetylacetonato)(phosphine)copper by electrons, with its polarisability, in the gas", "formula": "C5H10CuO2P", "ligands": {"acac": "acetylacetonato", "PH3": "phosphine"}, "about": "Each species is calculated as one molecule in vacuum, in its lowest form found. Molecules are chosen to fill series, and some have never been made.", "series": ["The ions of Cu(PH3)X, in the gas", "The ions of Cu(acac)L (L neutral), in the gas"], "method": {"structure": "The lowest form found of the neutral, a singlet, from starts that the learned potential OrbMol-v2 proposed. It was relaxed in ωB97X-D3(BJ), in PySCF.", "cross_section": "The binary-encounter-Bethe (BEB) model of Kim and Rudd (Phys. Rev. A 50, 3954), a formula with no fitted constant, on the binding and kinetic energies of Hartree–Fock orbitals from PySCF 2.15.1. Those are in def2-TZVP. The level with the largest share (94%) of the orbital that ωB97X-D3(BJ)'s ion lacks is moved to ωB97M-V's vertical ionisation energy, as is any that lies above that, and the others keep Hartree–Fock's energies, which are often too deep. The rates depend strongly on those levels, so they're rougher than the peak. It's the total over all the ions that a collision gives, but leaves out excitation followed by autoionisation. Orbitals of like energies are listed together. Atoms beyond Ne have that basis uncontracted, and SBKJC core potentials, after Huo and Kim (Chem. Phys. Lett. 319, 576). Ionisation from those cores is left out.", "on_G₀W₀'s_levels": "The same sum, on ωB97X-D3(BJ)'s orbitals in that basis, with their binding energies from PySCF's G₀W₀ (density-fitted, by analytic continuation), and with no level moved. Each estimates a band of the photoelectron spectrum, without spin–orbit coupling, though beyond about 20 eV a real band often breaks up into satellites. Levels that DFT puts deeper than 40 eV only keep DFT's energies, and are marked so. A level's make-up is Löwdin's, in the free atoms' orbitals.", "dipole_and_polarisability": "ωB97M-V without its VV10 term, in PySCF, with all electrons in x2c-TZVPPall and diffuse functions. The polarisability is the electronic part alone, from the dipole in small static fields."}, "checks_against_measurements": ["On 1 measured peak cross section of a transition metal's compound, BEB on Hartree–Fock's levels is off by 0.30 Å² (2.0%), but that is too few to judge. BEB on G₀W₀'s levels is off by 9.7%.", "The rates, and the cross sections away from the peak, aren't checked.", "On 23 measured first photoelectron bands of transition metals' compounds (mostly closed shells), G₀W₀ is off by a mean of 0.25 eV (2.6%) and at most 0.7 eV, which passes the limit of 5% that was set beforehand. Their deeper levels aren't checked.", "On 16 measured polarisabilities (of hydrides, halides, three metallocenes and OsO4), ωB97M-V is off by a mean of 0.31 Å³ (3.6%), which passes the limit of 6% that was set beforehand, as do its trends. It had no case like this one, so this counts as unchecked."], "doubts": ["Some of these results are doubtful; see the notes after them."], "vertical_ionisation_energy_eV": {"ωB97M-V": 7.71, "PBE0-D3(BJ)": 7.42, "r²SCAN-D4": 7.22, "B2GP-PLYP-D3(BJ)": 8.65}, "Hartree–Fock_orbitals_[binding_eV,kinetic_eV,electrons]": [[8.3, 39.3, 2], [9.7, 119.3, 2, "moved to the ionisation energy"], [10.8, 135.8, 2], [11.7, 80.9, 2], [12.1, 158.1, 2], [12.5, 209.1, 4], [12.6, 160.4, 2], [13.5, 145.2, 2], [13.7, 72.5, 2], [14.3, 45.2, 2], [14.3, 127.7, 2], [14.6, 51.3, 2], [14.8, 36.4, 2], [15.5, 24.3, 4], [15.5, 31.6, 2], [15.6, 46.6, 2], [16.0, 32.4, 2], [17.3, 39.3, 2], [17.7, 57.7, 2], [19.1, 54.5, 2], [21.2, 46.9, 2], [24.4, 10.9, 2], [25.3, 37.7, 2], [26.9, 39.7, 2], [28.1, 44.1, 2], [36.4, 70.0, 4], [91.4, 137.3, 6], [140.0, 72.1, 2], [305.9, 435.9, 10], [558.1, 794.4, 4]], "BEB_cross_section_Å²": {"8 eV": 0.0242, "10 eV": 0.522, "12 eV": 1.11, "15 eV": 2.41, "20 eV": 6.25, "30 eV": 12.5, "50 eV": 18.5, "70 eV": 20.4, "100 eV": 20.6, "200 eV": 17.6, "500 eV": 11.2, "1000 eV": 7.01}, "its_peak": {"eV": 88, "Å²": 20.7}, "BEB_rate_coefficient_for_Maxwellian_electrons_m³_per_s": {"kT = 2 eV": {"value": 6.4e-16, "with_the_methods'_highest_and_lowest_ionisation_energies": [4.8e-16, 7.2e-16]}, "kT = 3 eV": {"value": 4.1e-15, "with_the_methods'_highest_and_lowest_ionisation_energies": [3.5e-15, 4.4e-15]}, "kT = 5 eV": {"value": 2.4e-14, "with_the_methods'_highest_and_lowest_ionisation_energies": [2.2e-14, 2.5e-14]}, "kT = 10 eV": {"value": 1.3e-13, "with_the_methods'_highest_and_lowest_ionisation_energies": [1.2e-13, 1.3e-13]}}, "on_G₀W₀'s_levels": {"G₀W₀_levels_[binding_eV,kinetic_eV,electrons,make-up]": [[7.8, 145.6, 2, "45% O 2p, 37% Cu 3d"], [8.0, 48.8, 2, "57% C 2p, 36% O 2p"], [8.6, 206.1, 2, "71% Cu 3d"], [9.1, 231.6, 4, "84% Cu 3d"], [9.4, 233.7, 2, "90% Cu 3d"], [10.1, 147.3, 2, "48% Cu 3d, 24% O 2p"], [10.4, 84.5, 2, "55% O 2p"], [11.8, 65.7, 2, "53% O 2p, 25% C 2p"], [12.5, 45.0, 2, "42% C 2p, 33% O 2p"], [12.6, 71.6, 2, "43% P 3p, 24% Cu 3d"], [13.3, 42.0, 4, "48% C 2p, 24% H 1s"], [13.9, 31.1, 2, "54% C 2p, 35% H 1s"], [14.0, 47.5, 2, "48% C 2p, 38% O 2p"], [14.6, 30.8, 4, "60% C 2p"], [14.7, 19.5, 4, "48% H 1s, 46% P 3p"], [15.5, 36.9, 2, "57% C 2p"], [15.7, 54.1, 2, "41% O 2p, 38% C 2p"], [16.9, 53.5, 2, "41% O 2p"], [18.7, 47.0, 2, "42% C 2p, 26% C 2s"], [21.9, 11.1, 2, "58% P 3s, 36% H 1s"], [22.0, 38.3, 2, "44% C 2s, 29% C 2p"], [23.4, 40.7, 2, "48% C 2s, 22% H 1s"], [24.0, 45.0, 2, "53% C 2s, 22% C 2p"], [30.7, 70.5, 4, "57% O 2s"], [78.5, 137.2, 6, "100% Cu 3p", "DFT's"], [122.3, 72.0, 2, "99% Cu 3s", "DFT's"], [279.9, 435.5, 10, "99% C 1s", "DFT's"], [522.1, 793.8, 4, "100% O 1s", "DFT's"]], "BEB_cross_section_Å²": {"8 eV": 0.0161, "10 eV": 0.65, "12 eV": 1.61, "15 eV": 3.76, "20 eV": 8.87, "30 eV": 16.4, "50 eV": 23.0, "70 eV": 24.8, "100 eV": 24.7, "200 eV": 20.8, "500 eV": 13.0, "1000 eV": 8.15}, "its_peak": {"eV": 83, "Å²": 25.0}, "BEB_rate_coefficient_for_Maxwellian_electrons_m³_per_s": {"kT = 2 eV": 9.1e-16, "kT = 3 eV": 5.9e-15, "kT = 5 eV": 3.4e-14, "kT = 10 eV": 1.7e-13}, "agreement": "Its first level, at 7.78 eV, is 1% above ωB97M-V's vertical ionisation energy. Its peak is 21% above that on Hartree–Fock's levels, and its rate at kT = 3 eV is 43% above theirs."}, "in_ωB97M-V": {"dipole_moment_D": 2.25, "mean_polarisability_Å³": 18.4}, "atoms_in_ωB97X-D3(BJ)_Å": "Cu 0.000 0.000 0.000; C -2.071 -1.853 -3.206; C -1.562 -1.561 -1.808; O -0.783 -0.565 -1.717; C -1.982 -2.396 -0.750; C -1.611 -2.276 0.606; C -2.170 -3.274 1.600; O -0.838 -1.400 1.101; H -1.210 -2.028 -3.869; H -2.599 -0.965 -3.586; H -2.743 -2.721 -3.244; H -2.659 -3.212 -1.005; H -2.725 -2.728 2.379; H -2.832 -4.017 1.135; H -1.334 -3.789 2.098; P 1.326 1.615 0.515; H 2.405 1.383 1.394; H 2.043 2.315 -0.478; H 0.783 2.736 1.177", "notes_on_the_results": {"doubts": ["The double hybrid lies 0.94 eV outside the other functionals' range for the vertical ionisation energy. Either side may be wrong, as where one determinant describes a species badly."]}, "run_times": ["ωB97X-D3(BJ) relaxations of a neutral species, with its vibrations, and its single points in four functionals and with spin–orbit coupling, and its ions at that structure, its Hartree–Fock orbitals and its dipole in small fields, in PySCF (19 atoms): 1,490 s on 8 vCPUs (AMD EPYC).", "ωB97X-D3(BJ) single points of a neutral and its cation, with the neutral's Hartree–Fock orbitals and G0W0 levels, in PySCF (19 atoms): 342 s on 8 vCPUs (AMD EPYC)."]}